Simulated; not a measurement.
{"formula": "LuTaO4", "space_group": "I4_1/a", "property": "point defect", "of": {"defect": "interstitial Lu"}, "method": {"name": "r²SCAN supercell at one k-point, searched from several starting structures in PBEsol, corrected for its size, and set against HSE06's band edges", "program": "VASP 6.6.1, with our DFT code for the band edges and the permittivity, and pydefect 0.10.1 for the correction"}, "notes": ["Charges from +3 to −1 were calculated, in a supercell of 60 atoms whose images lie 9.7 Å apart. There, at one mean-value k-point, away from Γ, VASP relaxed twelve defect structures with PBEsol, and then, with r²SCAN, the best at each charge that the defect held. A relaxation stops, often at its first step in the second functional, once it is predicted to gain under 4 meV more in the first or 8 meV in the second, and that gain is counted. One that runs out of steps may have up to 50 meV left. The size correction (after Kumagai and Oba) uses a static permittivity of 16 to 25 by axis.", "The remaining notes are on the crystal's structure and ground state.", "In a wide-gap oxide of Ti, V, Nb, Ta, Mo or W, the gap in r²SCAN is typically 0 to 15% below the measured edge of absorption, by our tests."], "caution": "Some of these results are doubtful; see the notes after them.", "structure": {"origin_choice": 2, "cell": {"a": 5.134, "c": 10.794}, "sites": [["Lu", "4a", 0, 0.25, 0.125], ["Ta", "4b", 0, 0.25, 0.625], ["O", "16f", 0.1848, 0.0007, 0.2834]], "relaxed_in": "r²SCAN", "starting_structure": "a guess, made by putting other elements into another crystal's structure, and relaxing or resizing it with learned potentials"}, "values": {"host_band_gap_eV": 6.01, "stable_charges": [3, 2, 1, 0, -1], "transition_levels": [{"charges": "+3/+2", "above_valence_band_eV": 4.19, "below_conduction_band_eV": 1.82}, {"charges": "+2/+1", "above_valence_band_eV": 4.34, "below_conduction_band_eV": 1.67}, {"charges": "+1/0", "above_valence_band_eV": 4.62, "below_conduction_band_eV": 1.39}, {"charges": "0/-1", "above_valence_band_eV": 5.18, "below_conduction_band_eV": 0.83}], "formation_energy_with_fermi_level_at_valence_band_top_eV": {"+3": -6.08, "+2": -1.89, "+1": 2.45, "0": 7.07, "-1": 12.25}, "formation_energy_with_fermi_level_in_mid_gap_eV": 2.93, "growth_for_these_energies": {"favours_the_defect": "most", "chemical_potentials_from_elements_at_0_K_eV": {"Lu": -2.8}, "in_equilibrium_with": ["elemental Ta", "solid Lu₂O₃ from the Materials Project"]}, "opposite_growth": {"chemical_potentials_from_elements_at_0_K_eV": {"Lu": -8.59}, "in_equilibrium_with": ["O₂ gas at 1000 K and 1 bar", "solid LuTa₃O₉ from the Materials Project"], "adds_to_formation_energy_eV": 5.79}, "unpaired_electrons": {"+3": 0, "+2": 1, "+1": 0, "0": 1, "-1": 0}, "capture_of_a_carrier": {"charge_before": 2, "captures": "hole", "zero_phonon_line_eV": 4.19, "relaxation_energy_eV": 0.69, "mean_phonon_energy_meV": 56, "huang_rhys_factor": null, "classical_barrier_to_nonradiative_capture_eV": 4.47, "emission_peak_if_radiative_eV": 3.5, "emission_width_at_300_K_eV": 0.52}}, "ground_state": {"method": "r²SCAN", "program": "our DFT code", "energy_above_hull_meV_per_atom": 14, "magnetic_order": "none"}, "notes_on_the_results": {"notes": ["Aligned by the mean electrostatic potential, HSE06's valence-band top lies 0.73 eV below r²SCAN's, and its conduction-band bottom 0.43 eV above r²SCAN's, whose gap is 4.85 eV with the supercell's settings. These values leave out spin–orbit coupling, which narrows the ground state's gap by 0.05 eV. Unless it is said below, a deep level stays put while those edges move, so its depth changes by that edge's shift.", "At a charge of +3, it has 6 O at 2.11 to 2.18 Å. At a charge of +2, with one unpaired electron and 61% of the atoms' spin on one Lu and two Ta, it has 8 O at 2.16 to 2.53 Å. At a charge of +1, it has 8 O at 2.20 to 2.49 Å. At a charge of 0, with one unpaired electron and 56% of the atoms' spin on one Ta, it has 8 O at 2.25 to 2.54 Å. At a charge of −1, it has 8 O at 2.25 to 2.57 Å and 1 Ta at 2.72 Å.", "From its element at 0 K, whatever else that would form, it costs 2.80 eV less.", "At a charge of +2 the defect can capture a hole from the valence-band top, which frees 4.19 eV. The atoms then move, by 7.8 amu^½ Å in mass-weighted distance, and give 0.69 eV to phonons, so the emission peaks at 3.50 eV. Of that relaxation, 0.40 eV is the correction for the cell's size, mostly for the ions' polarisation beyond it. The motion and its forces are only those within the cell. By the forces that set off that motion, the phonons' mean energy is 56 meV, and so the Huang–Rhys factor is 12. That makes the band 0.46 eV wide at half its height in the cold, and 0.52 eV at 300 K. The two states' parabolas cross 4.5 eV up, which is the classical barrier to capture without light. Any error in HSE06's gap passes into these energies. Stiff modes rule the phonons' mean energy, and far softer ones the atoms' motion, so that Huang–Rhys factor can't be trusted. The hole is taken from its band's edge, though by this method it first traps itself in this crystal, by 0.45 eV, which would lower the zero-phonon line by as much. In our tests in GaN, this method's emission peaks were 0.15 to 0.9 eV too low.", "O₂ is taken as no richer than at 1000 K and 1 bar, and all else is at 0 K. With the Fermi level less than 2.03 eV above the valence-band top its energy is below zero, so it would form until it had pushed the Fermi level back.", "By this method, the last electron at a charge of −1 is bound hardly more deeply, if at all, than one that traps itself in the perfect crystal, which gains 0.82 eV with its self-interaction avoided. So it may belong or pass to the host, and that charge may not be stable. The charge +2 is stable by only 0.08 eV, which is within this method's error, so it may not be stable at all. Each charge's spin was chosen at a k-point that splits degenerate levels, and in PBEsol unless another came close there, so a higher one may be the true one. Only its likeliest places were calculated, so a lower one may have been missed. Only the nearest neighbours are listed, so longer bonds may be left out. In such a compound of Ta, HSE06's gap may be too wide as well as too narrow, and the levels' depths err with it. The edges' error also passes into the formation energies of charged states, and of those with a shallow or localised carrier.", "The remaining notes are on the crystal's structure and ground state.", "The crystal lies 14 meV per atom above another structure of this formula, one from the Materials Project in space group P2/c."], "on_the_method": {"known_error": "This sort of defect wasn't checked systematically, but donors' levels deeper than 0.1 eV were 0.4 eV from measured ones on average, and anion vacancies' 0.6 eV; formation energies were 0.5 eV off for Schottky and Frenkel pairs, nearly all in halides, and a like calculation of neutral oxygen vacancies was 0.8 eV off."}}, "run_times": {"this_property": ["Our DFT code, r²SCAN single point (12 atoms, 75 k-points): 9 s on 4 vCPUs (Intel Xeon).", "Our DFT code, HSE06 single point with band energies (12 atoms, 32 k-points, bands at 2 k-points): 15 s on 16 vCPUs (AMD EPYC).", "Our DFT code, r²SCAN single point with band energies (12 atoms, 128 k-points, bands at 4 k-points): 12 s on 4 vCPUs (Intel Xeon).", "Our DFT code, r²SCAN DFPT Γ-point phonons, permittivity and Born charges with their ground state (12 atoms, 75 k-points, further k-points of its own for the field's response): 17 s on 16 vCPUs (AMD EPYC).", "pydefect, finite-size charge corrections, 16 runs: 2 to 3 s each on 4 vCPUs, summing to 35 s.", "Its runs, timed or not, include those on the perfect crystal, and any on an element, but not those behind its hull of competing phases."]}}